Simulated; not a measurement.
{"formula": "OsTe2", "space_group": "Pa-3", "property": "relaxed structure and ground state", "method": {"name": "vdW-DF2", "program": "VASP 6.6.1", "in_general": "The crystal is relaxed with density functional theory in VASP, a plane-wave PAW code, using vdW-DF2, a nonlocal van der Waals functional, with spin. DFT starts from a learned potential's guess (PET-MAD or PET-OMat) where that lies near the starting structure, and from the starting structure too where the guess goes far. A few collinear magnetic orders are tried wherever a moment survives, and the relaxation keeps the starting symmetry unless such an order lowers it. All this is at 0 K, for perfectly ordered crystals, without zero-point energy, spin–orbit coupling or a Hubbard U. VASP gives the energies, forces and stresses, and our own optimiser moves the atoms and the cell, with the stress corrected for the finite cutoff."}, "structure": {"cell": {"a": 6.709}, "sites": [["Os", "4a", 0, 0, 0], ["Te", "8c", 0.3724, 0.3724, 0.3724]], "relaxed_in": "vdW-DF2", "starting_structure": "a measured one from the Crystallography Open Database", "before_relaxation": {"space_group": "Pa-3", "cell": {"a": 6.397}, "sites": [["Os", "4a", 0, 0, 0], ["Te", "8c", 0.3729, 0.3729, 0.3729]]}}, "values": {"volume_Å3_per_atom": 25.16, "density_g_per_cm3": 9.8, "formation_energy_eV_per_atom": 0.074, "band_gap_eV": 0.0, "magnetic_order": "none"}, "measured": ["Measured at an unlisted temperature: a = 6.397 Å (Stingl et al., Zeitschrift für Kristallographie 202, 163, 1992; COD 8104490). The relaxed volume is 15.4% larger. In the measured cell, the relaxed fractional coordinates put every atom within 0.01 Å of its measured place."], "notes_on_the_results": {"notes": ["Relaxed OsTe₂: space group Pa-3, 12 atoms in the primitive cell, 25.16 Å³ per atom, 9.80 g/cm³", "Neighbours: Os has 6 Te at 2.78 Å [OsTe₆ octahedron, angles 85 to 95°]. Te has 3 Os at 2.78 Å and 1 Te at 2.97 Å.", "Formation energy: 0.074 eV per atom, from hcp Os (space group P6_3/mmc) and trigonal Te (space group P3_121).", "Magnetism: no moments. No lower state came from starting with parallel spins.", "Band gap (vdW-DF2): none, as the valence and conduction bands overlap, by at least 0.03 eV. The density of states at the Fermi level, averaged over about 0.1 eV, is 0.04 per eV per atom."]}, "run_times": {"this_calculation": ["VASP, vdW-DF2 single point, 4 runs (12 atoms): from 29 s (5×5×5 k-mesh, light settings) to 82 s (250 k-points) on 16 vCPUs, summing to 3.8 min.", "The learned potential PET-OMat, finite-difference Hessian to precondition DFT's relaxation (12 atoms): 7 s on 4 vCPUs (AMD EPYC).", "VASP, vdW-DF2 relaxation (12 atoms, 5×5×5 k-mesh, 3 steps): 1.9 min on 16 vCPUs (AMD EPYC).", "VASP, vdW-DF2 single point with band energies (12 atoms, 250 k-points, bands at 152 k-points): 4.4 min on 16 vCPUs (AMD EPYC).", "Together these used 2.7 vCPU-hours."]}}